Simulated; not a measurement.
{"formula": "CsBr", "space_group": "Pm-3m", "property": "the elastic constants, and the bulk, shear and Young's moduli", "method": {"name": "small strains, starting from the crystal as relaxed in PBEsol", "program": "our DFT code", "run_in": "PBEsol", "as_run": ["Our DFT code strained the relaxed crystal, in PBEsol."], "in_general": "The cell is strained slightly along each independent direction, its atoms are relaxed, and the elastic constants are read from the stresses, in the ground state's own method and magnetic order. The moduli are Hill's means for a dense polycrystal at 0 K. They say how a perfect crystal gives at first, and nothing of when it yields or breaks. Our DFT code, VASP or ABINIT gives the forces and stresses, and our own scripts fit the constants to them. Outside our DFT code they also relax the atoms, and they correct VASP's stress for its cutoff."}, "notes": ["Our DFT code strained the relaxed crystal, in PBEsol."], "structure": {"cell": {"a": 4.242}, "sites": [["Cs", "1a", 0, 0, 0], ["Br", "1b", 0.5, 0.5, 0.5]], "relaxed_in": "PBEsol", "starting_structure": "a measured one from the Crystallography Open Database"}, "values": {"bulk_modulus_in_GPa": 16, "shear_modulus_in_GPa": 9, "Young's_modulus_in_GPa": 24}, "notes_on_the_results": {"notes": ["Elastic constants in GPa (atoms relaxed under strains of about 1%): C₁₁ = 31.2, C₁₂ = 8.2, C₄₄ = 8.4.", "A polycrystal, by Hill's mean: bulk modulus 15.9 GPa, shear modulus 9.5 GPa, Young's modulus 23.7 GPa, Poisson's ratio 0.25."]}, "run_times": {"this_calculation": ["Our DFT code, PBEsol relaxation in a fixed cell for the elastic constants, 2 runs (2 atoms, 256 k-points, 1 step): 1 to 2 s each on 4 vCPUs (Intel Xeon)."]}}